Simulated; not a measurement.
{"subject": "Segregation of S in place of Si to the Σ3 (111)[1-10] symmetric tilt boundary of NiSi2 (fluorite)", "series": ["Guests in place of Si at the Σ3 (111)[1-10] symmetric tilt boundary of NiSi2 (fluorite), in which the guest changes", "S in place of Si at the grain boundaries of NiSi2 (fluorite), in which the boundary changes"], "method": "Plane-wave PAW r²SCAN, at a cutoff of 480 eV, with no spin–orbit coupling, zero-point energy or entropy. The periodic cell has 210 sites and one guest for every 0.88 nm² of the boundary, 10.1 Å from its images. Its size is fixed, and its second boundary, whose atoms are held, is 16.4 Å away. The learned potential PET-MAD proposed forms at the boundary from 20 starts. r²SCAN relaxed 2 of those forms, mostly the likeliest to be lowest. The perfect crystal, in a cell of 96 sites, was searched likewise. Throughout, the perfect crystal included, the guest replaces one Si atom. It may prefer another sort of site, which isn't compared here. A guest beside a vacancy wasn't tried, and a large one may lie lower there. Relaxations ran to 0.015 eV/Å, looser than the program's default, on 4 k-points with a Gaussian smearing of 0.25 eV. Each energy is a single point on 21 k-points, at a smearing of 0.15 eV, with a search for lower electronic states, extrapolated to no smearing. In those the program solves a few k-points and interpolates to the rest, which isn't its default, and the search's trials take a coarser mesh. The other cells' meshes are about as dense. The other methods are such single points on r²SCAN's lowest structures, scaled to their own volume of NiSi2: PBEsol (360 eV, lengths × 1.0007) and RPBE (360 eV, lengths × 1.0174). Neighbours are an element's atoms up to 1.25 times as far as its nearest. A segregation energy is a form's energy less that of the guest's lowest form in the perfect crystal, so a negative one means that the boundary binds it. Whether the guest would dissolve or precipitate isn't tested.", "known_errors": "In our tests on 6 cases in conducting compounds, twice the area moved the lowest segregation energy by 0.03 eV on average (3% of the mean size, and at most 0.05 eV), and the change in the work of separation by 0.02 eV on average (2% of the mean size, and at most 0.03 eV). Harder searches on other potentials found a form over 0.05 eV lower, in the bulk or at the boundary, in 1 of 20 random cases, and on the faces in 1 of 20. The wider cells were of NiAl, RuAl and TiN, the searches were in those, ZrN and TaN, and neither had a silicide or an antisite. ", "lab_check": "Too few measurements could be compared to pass or fail our segregation energies in conducting compounds. Against the only one, a loosely measured free energy in NiAl, r²SCAN bound the guest too strongly, by 438% of the measured size.", "clean_boundary": {"method": "r²SCAN", "crystal": "fluorite", "sigma": 3, "disorientation_deg": 60.0, "energy_J_m2": 0.639, "excess_volume_A": 0.82, "work_of_separation_J_m2": 1.59, "roomiest_hole_radius_A": 2.51, "roomiest_hole_radius_in_the_bulk_A": 2.33, "repeat_in_coincidence_cells": 1, "found_by": "A search of 7,980 trials on interatomic potentials, ranked by the learned PET-MAD, varied the grains' slide, the boundary's number of atoms and its repeat, at the crystal's composition. r²SCAN relaxed the lowest candidates, and this is the lowest of those that ended soundly, or the simplest that ties with it."}, "in_the_perfect_crystal": [{"form": "in place of Si", "r²SCAN": {"site_without_the_guest": {"neighbours": "4 Ni at a mean 2.33 Å and 6 Si at a mean 2.69 Å", "Voronoi_volume_A3": 14.0}, "guest_to_neighbours_A": {"Ni": [2.35, 2.35, 2.36, 2.36], "Si": [2.76, 2.77, 2.77, 2.77, 2.77, 2.78]}, "guest_Voronoi_volume_A3": 14.9, "largest_move_of_the_host_A": 0.08, "guest_Bader_charge_e": -0.58}}], "at_the_boundary": [{"form": "in place of Si, 1.2 Å from the plane (the roomiest site)", "such_places_per_nm2": 15.92, "r²SCAN": {"site_without_the_guest": {"neighbours": "3 Ni at a mean 2.37 Å and 4 Si at a mean 2.58 Å", "Voronoi_volume_A3": 17.7}, "guest_to_neighbours_A": {"Si": [2.23], "Ni": [2.37, 2.38, 2.38]}, "guest_Voronoi_volume_A3": 18.8, "largest_move_of_the_host_A": 0.14, "guest_Bader_charge_e": -0.9, "segregation_energy_eV": -1.68}}, {"form": "in place of Si, 1.3 Å from the plane (the tightest site)", "such_places_per_nm2": 15.92, "r²SCAN": {"site_without_the_guest": {"neighbours": "4 Ni at a mean 2.32 Å and 6 Si at a mean 2.70 Å", "Voronoi_volume_A3": 13.9}, "guest_off_that_site_A": 1.36, "guest_to_neighbours_A": {"Ni": [2.26, 2.26, 2.26], "Si": [2.43, 2.43, 2.44]}, "guest_Voronoi_volume_A3": 15.8, "largest_move_of_the_host_A": 0.26, "guest_Bader_charge_e": -0.89, "segregation_energy_eV": -0.25}}], "lowest_form": {"segregation_energy_eV": {"r²SCAN": -1.68, "PBEsol": -1.4, "RPBE": -1.42}, "agreement": "The methods agree on the sign. In r²SCAN, PBEsol and RPBE the boundary binds the guest. They span 0.28 eV, or 17% of the largest."}, "cohesion": {"method": "The cell is parted at the weakest cut that was found for the clean boundary (others may be as weak) by 13 Å of vacuum, with a dipole correction, and relaxed. The change in the work of separation is the guest's energy on the faces less that in its lowest form at the boundary (Rice and Wang's measure), so a positive one strengthens it and a negative one embrittles it. This is ideal brittle parting, with no plasticity, and it matters only as far as the guest gathers there. r²SCAN relaxed 3 of the potential's forms on the faces.", "lab_check": "Too few measurements could be compared to pass or fail our changes to cohesion in conducting compounds. r²SCAN had the right sign for 0 of 2 guests that mechanical tests find to strengthen NiAl's boundaries, or for 2 of 2 with the guest left where the cut finds it. No other compound was checked.", "with_the_guest_in_its_lowest_form_on_or_just_under_either_face": {"form": "1.4 Å beyond the outermost plane of a face that ends in Si, with one Si site left empty 3.0 Å away", "r²SCAN": {"site_without_the_guest": {"neighbours": "3 Ni at a mean 2.31 Å and 3 Si at a mean 2.60 Å"}, "guest_off_that_site_A": 3.0, "guest_to_neighbours_A": {"Ni": [2.29], "Si": [2.29, 2.3]}, "largest_move_of_the_host_A": 0.17, "guest_Bader_charge_e": -1.03, "change_in_work_function_eV": 0.27, "segregation_energy_eV": -2.12}, "change_in_work_of_separation_eV_per_guest": {"r²SCAN": -0.44, "PBEsol": -0.23, "RPBE": -0.46}, "at_this_coverage": {"r²SCAN": {"J_m2": -0.08, "percent_of_the_clean_work": -5.0}}, "agreement": "The methods agree on the sign. In r²SCAN, PBEsol and RPBE it lowers the work of separation of the boundary. They span 0.23 eV, or 50% of the largest."}, "with_the_guest_left_where_that_cut_finds_it": {"form": "in place of Si, 0.3 Å beyond the outermost plane of a face that ends in Si", "r²SCAN": {"site_without_the_guest": {"neighbours": "3 Ni at a mean 2.31 Å and 3 Si at a mean 2.60 Å"}, "guest_to_neighbours_A": {"Ni": [2.32, 2.32, 2.33], "Si": [2.83, 2.83, 2.83]}, "largest_move_of_the_host_A": 0.09, "guest_Bader_charge_e": -0.59, "change_in_work_function_eV": 0.15, "segregation_energy_eV": -1.58}, "change_in_work_of_separation_eV_per_guest": {"r²SCAN": 0.09, "PBEsol": 0.1, "RPBE": 0.07}, "at_this_coverage": {"r²SCAN": {"J_m2": 0.02, "percent_of_the_clean_work": 1.0}}, "agreement": "The methods agree on the sign. In r²SCAN, PBEsol and RPBE it raises the work of this parting, which isn't the easiest. They span 0.03 eV, or 30% of the largest."}}, "structure": {"about": "The lowest form at the boundary, relaxed in r²SCAN, in Å, from the guest outwards. The boundary is normal to z.", "cell": [[9.521, -3.298, 0.0], [7.617, 6.597, 0.0], [0.0, 0.0, 32.734]], "atoms": "S 0.00 0.00 0.00; Si 0.00 0.00 2.23; Ni 1.82 1.05 -1.09; Ni -1.83 1.05 -1.09; Ni 0.00 -2.12 -1.09; Si -0.01 2.26 -1.84; Si 1.96 -1.14 -1.84; Si -1.97 -1.14 -1.84; Ni -1.90 1.09 3.02; Ni 1.90 1.09 3.03; Ni 0.00 -2.20 3.02; Si 1.88 3.30 -0.27; Si 1.92 -3.29 -0.27; Si -3.81 -0.02 -0.27; Si 3.81 -0.01 -0.26; Si -1.90 3.31 -0.26; Si -1.92 -3.30 -0.26; Si 1.86 1.08 -3.35; Si -1.87 1.07 -3.34; Si 0.00 -2.16 -3.34; Si 0.00 2.21 3.61; Si -1.92 -1.11 3.61; Si 1.92 -1.11 3.61; Si -3.80 0.00 2.13; Si 1.90 3.29 2.14; Si -1.90 3.29 2.14; Si 1.90 -3.29 2.13; Si 3.80 0.00 2.14; Si -1.90 -3.29 2.14; Ni -0.02 4.42 -1.16; Ni 3.84 -2.20 -1.16; Ni -3.83 -2.23 -1.16; Si 3.76 2.15 -1.66; Si -3.75 2.18 -1.66; Si -0.02 -4.35 -1.66; Ni 1.91 -1.10 -4.22; Ni -0.01 2.20 -4.22; Ni -1.91 -1.11 -4.22; Si 0.00 0.00 -4.93; Ni 0.00 4.40 3.01; Ni -3.81 -2.21 3.01; Ni 3.82 -2.20 3.01; Si 0.00 4.40 -3.39; Si 3.81 -2.20 -3.39; Si -3.81 -2.20 -3.39; Si -3.81 2.20 3.60; Si 3.81 2.19 3.60; Si 0.00 -4.40 3.60; Si -1.90 1.10 5.25; Si 0.00 -2.20 5.26; Si 1.91 1.10 5.26; Ni 5.71 1.10 -1.13; Ni 3.78 2.18 -4.12; Ni -3.78 2.18 -4.13; Ni -0.01 -4.37 -4.13; Si -5.72 -1.10 -1.72; Si 3.83 -0.01 -4.89; Si 1.90 3.30 -4.91; Si -1.91 3.32 -4.89; Si 1.90 -3.30 -4.91; Si -3.81 0.00 -4.91; Si -1.93 -3.32 -4.89; Ni -1.90 -1.10 6.05; Ni 1.91 -1.10 6.05; Ni 0.00 2.20 6.05; Ni 5.71 1.10 3.01; Si 5.71 1.10 -3.36; Si 0.00 0.00 6.77; Si -5.71 -1.10 3.59; Si -3.81 -2.20 5.25; Si 0.00 4.40 5.24; Si 3.81 -2.20 5.24; Si 1.90 -1.10 -6.50; Si -1.91 -1.10 -6.50; Si 0.00 2.20 -6.50; Ni -5.72 -1.10 -4.17; Ni 0.00 0.00 -7.28; Ni -3.81 2.20 6.05; Ni 0.00 -4.40 6.05; Ni 3.81 2.20 6.05; Si -3.81 0.00 6.77; Si -1.90 -3.30 6.77; Si 1.91 -3.30 6.77; Si -1.90 3.30 6.77; Si 3.81 0.00 6.77; Si 1.91 3.30 6.77; Si 0.00 -4.39 -6.46; Si 3.80 2.19 -6.46; Si -3.80 2.20 -6.46; Si 5.71 1.10 5.24; Ni 3.82 0.00 -7.23; Ni -1.92 -3.31 -7.24; Ni -1.91 3.31 -7.24; Ni 1.90 -3.30 -7.25; Ni 1.91 3.30 -7.25; Ni -3.81 0.01 -7.25; Si 1.91 1.10 -8.02; Si -0.01 -2.20 -8.02; Si -1.91 1.11 -8.01; Ni -5.71 -1.10 6.04; Si -1.90 -1.10 8.36; Si 1.91 -1.10 8.36; Si 0.00 2.20 8.36; Si -5.71 -1.10 -6.48; Ni 0.00 0.00 9.12; Si 3.80 -2.20 -8.02; Si 0.00 4.40 -8.02; Si -3.81 -2.19 -8.02; Si 0.00 -4.39 8.36; Si -3.81 2.20 8.36; Si 3.81 2.20 8.36; Si 0.00 0.01 -9.61; Ni 1.90 -3.30 9.12; Ni -1.90 -3.29 9.12; Ni -3.81 0.00 9.12; Ni 3.81 0.00 9.12; Ni 1.90 3.30 9.12; Ni -1.91 3.30 9.12; Si 5.71 1.10 -8.02; Si 0.00 -2.19 9.89; Si 1.90 1.10 9.89; Si -1.91 1.10 9.89; Si -5.71 -1.10 8.35; Si -1.91 -3.30 -9.59; Si 3.81 0.00 -9.59; Si 1.90 -3.29 -9.60; Si -1.91 3.31 -9.59; Si -3.81 0.01 -9.60; Si 1.90 3.30 -9.60; Ni -0.01 -2.20 -10.32; Ni 1.91 1.10 -10.32; Ni -1.91 1.11 -10.32; Si 3.81 -2.20 9.89; Si -3.81 -2.19 9.89; Si 0.00 4.40 9.89; Ni 3.80 -2.19 -10.32; Ni -3.81 -2.19 -10.32; Ni 0.00 4.40 -10.32; Si 1.90 -1.10 -11.12; Si -1.91 -1.09 -11.12; Si 0.00 2.20 -11.12; Si 0.00 0.01 11.47; Si 5.71 1.10 9.89; Ni 5.71 1.11 -10.32; Si 0.00 -4.39 -11.12; Si 3.81 2.21 -11.12; Si -3.81 2.21 -11.12; Si 1.90 -3.29 11.47; Si -1.91 -3.29 11.47; Si 3.81 0.01 11.47; Si -3.81 0.01 11.47; Si 1.90 3.30 11.47; Si -1.91 3.30 11.47; Ni 0.00 -2.19 12.19; Ni 1.90 1.11 12.19; Ni -1.91 1.11 12.19; Si -5.72 -1.09 -11.12; Ni 3.81 -2.19 12.19; Si 0.00 -2.19 -12.78; Ni -3.81 -2.19 12.19; Si 1.90 1.11 -12.77; Si -1.91 1.11 -12.78; Ni 0.00 4.40 12.19; Si 1.90 -1.09 12.99; Si -1.91 -1.09 12.99; Si 0.00 2.20 12.99; Si 3.81 -2.19 -12.77; Si -3.81 -2.19 -12.77; Ni 5.71 1.11 12.19; Si 0.00 4.41 -12.77; Ni 1.90 -1.09 -13.35; Ni -1.91 -1.09 -13.35; Ni 0.00 2.21 -13.35; Si 0.00 -4.39 12.99; Si 3.81 2.20 12.99; Si -3.81 2.20 12.99; Si 5.71 1.11 -12.78; Ni 0.00 -4.38 -13.35; Ni 3.81 2.21 -13.35; Ni -3.81 2.21 -13.35; Si 0.00 0.01 -14.23; Si -5.72 -1.09 12.99; Ni -5.71 -1.09 -13.35; Si 1.90 -3.29 -14.23; Si -1.90 -3.29 -14.23; Si 3.81 0.01 -14.23; Si -3.81 0.01 -14.23; Si 1.90 3.31 -14.23; Si -1.90 3.31 -14.23; Si 0.00 -2.19 14.65; Si 1.90 1.11 14.65; Si -1.90 1.11 14.65; Si 3.81 -2.19 14.65; Si -3.81 -2.19 14.65; Si 0.00 4.41 14.65; Ni 1.90 -1.09 15.22; Ni -1.90 -1.09 15.22; Ni 0.00 2.21 15.22; Si 5.71 1.11 14.65; Ni 0.00 -4.38 15.22; Ni 3.81 2.21 15.22; Ni -3.81 2.21 15.22; Si 0.00 0.01 16.10; Ni -5.71 -1.09 15.22; Si 1.90 -3.29 16.10; Si -1.90 -3.29 16.10; Si 3.81 0.01 16.10; Si -3.81 0.01 16.10; Si 1.90 3.31 16.10; Si -1.90 3.31 16.10"}, "run_times": ["relaxations with the learned potential PET-MAD, which propose the guest's sites, 3 runs (96 to 210 atoms): 71 to 304 s each on 16 vCPUs (AMD EPYC, Intel Xeon).", "r²SCAN relaxation, 3 runs (96 atoms): 52 to 413 s each on 8 vCPUs (AMD EPYC, Intel Xeon).", "r²SCAN single point, with a search for lower electronic states, in the DFT code, 2 runs (96 atoms): 412 to 416 s each on 8 vCPUs (AMD EPYC).", "PBEsol stresses of the perfect crystal, for its lattice, in the DFT code (3 atoms): 6 s on 16 vCPUs (AMD EPYC).", "PBEsol single point, with a search for lower electronic states, in the DFT code, 2 runs (96 atoms): 155 to 197 s each on 8 vCPUs (AMD EPYC, Intel Xeon).", "RPBE stresses of the perfect crystal, for its lattice, in the DFT code (3 atoms): 6 s on 16 vCPUs (AMD EPYC).", "RPBE single point, with a search for lower electronic states, in the DFT code, 2 runs (96 atoms): 155 to 210 s each on 8 vCPUs (AMD EPYC).", "r²SCAN relaxation, 4 runs (210 atoms): 11 to 20 s each on one H200.", "r²SCAN relaxation, 3 runs (210 atoms): 124 to 184 s each on 16 vCPUs (AMD EPYC).", "r²SCAN single point, with a search for lower electronic states, in the DFT code, in which at least one calculation stopped for want of memory (210 atoms): 977 s on 16 vCPUs (AMD EPYC).", "r²SCAN single point, with a search for lower electronic states, in the DFT code, 3 runs (210 atoms): 56 to 86 s each on one H200.", "r²SCAN single point, with a search for lower electronic states, in the DFT code, 2 runs (210 atoms): 783 to 1,724 s each on 16 vCPUs (AMD EPYC, Intel Xeon).", "PBEsol single point, with a search for lower electronic states, in the DFT code, 3 runs (210 atoms): 24 to 28 s each on one H200.", "RPBE single point, with a search for lower electronic states, in the DFT code, 4 runs (210 atoms): 24 to 42 s each on one H200.", "r²SCAN relaxation, 4 runs (210 atoms): 14 to 33 s each on one H100.", "r²SCAN single point, with a search for lower electronic states, in the DFT code (210 atoms): 86 s on one H100.", "PBEsol single point, with a search for lower electronic states, in the DFT code, 2 runs (210 atoms): 31 s each on one H100.", "RPBE single point, with a search for lower electronic states, in the DFT code (210 atoms): 34 s on one H100."]}